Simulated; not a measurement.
{"formula": "Ba6Zn6ZrS14", "space_group": "I4/mcm", "property": "lattice thermal conductivity", "of": {"temperature_K": 300}, "method": {"name": "the phonons' Boltzmann equation with three-phonon, four-phonon and isotope scattering, and wave-like tunnelling between branches, on forces from r²SCAN+rVV10", "program": "The DFT code, phono3py 4.13 and FourPhonon 1.3, with our own scripts for the force constants", "known_error": "In our test of r²SCAN near 300 K on 44 crystals that are bonded in three dimensions, it lay typically 13% above single crystals' measured values and 50% above polycrystals', and one in ten was off by a factor of 2."}, "notes": ["The crystal is taken as perfectly ordered, and any mixing of its elements on one kind of site, as in a solid solution, would usually lower the conductivity, and greatly if their masses differ widely.", "The conductivity is a mean over directions, for the perfect lattice as it is at 0 K, whether or not that survives to this temperature.", "The force constants were fitted to the forces in 26 randomly displaced supercells, with Born charges found by perturbation theory with r²SCAN.", "The strongest bonds set the cubic forces' share, which says little of a loosely held atom.", "The carriers' medians are weighted by the heat that each mode carries, and that of the free path needn't be the product of the other two. These medians follow whichever modes still carry the heat, so more scattering can raise them.", "Branches are counted from the lowest at each wavevector.", "The phonons' mesh has 90 wavevectors, and a listed mode's share of the heat is that of all its equivalent wavevectors together. The modes nearest Γ also stand for the longer waves that the mesh misses, so their shares, and those of the lowest frequencies, depend on the mesh.", "Tunnelling between branches is in the conductivity, and is left out of the shares of the heat and of the medians.", "An element's sites are numbered in the order in which the structure lists them.", "Wavevectors q are in the reciprocal axes of the conventional cell.", "The remaining notes are on the crystal's structure and ground state.", "The gap in r²SCAN+rVV10 is typically 20 to 30% too narrow, by our tests."], "structure": {"cell": {"a": 16.287, "c": 9.849}, "sites": [["Ba", "8h", 0.2289, 0.7289, 0], ["Ba", "16j", 0.1982, 0, 0.25], ["Zn", "8h", 0.3826, 0.8826, 0], ["Zn", "16l", 0.0891, 0.5891, 0.15], ["Zr", "4c", 0, 0, 0], ["S", "4a", 0, 0, 0.25], ["S", "4b", 0, 0.5, 0.25], ["S", "16k", 0.0157, 0.6729, 0], ["S", "16k", 0.1123, 0.1135, 0], ["S", "16l", 0.1682, 0.6682, 0.2919]], "relaxed_in": "r²SCAN+rVV10", "starting_structure": "a calculated one from the Materials Project"}, "values": {"conductivity_W_per_m_K": 1.2, "conductivity_by_axis_W_per_m_K": {"a": 0.88, "b": 0.88, "c": 1.7}, "isotopically_pure_conductivity_W_per_m_K": 1.2, "conductivity_in_100_nm_grains_W_per_m_K": 0.94, "conductivity_by_axis_within_one_100_nm_grain_W_per_m_K": {"a": 0.67, "b": 0.67, "c": 1.5}, "frequency_below_which_heat_is_carried_in_100_nm_grains_cm-1": {"50%": 42, "90%": 250}, "percent_of_heat_by_the_lowest_three_branches_in_100_nm_grains": 49, "lattice_thermal_diffusivity_mm2_per_s": 0.72, "isochoric_heat_capacity_MJ_per_m3_K": 1.59, "heat_carriers": {"median_free_path_nm": 19, "median_speed_km_per_s": 2.4, "median_lifetime_ps": 7.7, "percent_of_heat_capacity_that_carries_half_the_heat": 0.47}, "frequency_below_which_heat_is_carried_cm-1": {"50%": 35, "90%": 237}, "percent_of_heat_by_frequency_cm-1": {"0 to 50": 66, "50 to 100": 11, "100 to 150": 6, "150 to 200": 3, "200 to 250": 7, "250 to 300": 2, "300 to 350": 0, "350 to 400": 0, "400 to 450": 6}, "percent_of_heat_by_branch": {"1": 23, "2": 20, "3": 16, "4": 6, "5": 1, "6": 1, "7 to 162": 33}, "modes_that_carry_the_most_heat": [{"branch": 3, "at": "q = (1/3, 0, 0)", "equivalent_wavevectors": 4, "frequency_cm-1": 28, "speed_km_per_s": 3.9, "lifetime_ps": 23, "percent_of_heat": 10.8}, {"branch": 2, "at": "q = (1/3, 0, 0)", "equivalent_wavevectors": 4, "frequency_cm-1": 18, "speed_km_per_s": 2.6, "lifetime_ps": 27, "percent_of_heat": 5.5}, {"branch": 1, "at": "q = (1/3, 0, 1/5)", "equivalent_wavevectors": 8, "frequency_cm-1": 23, "speed_km_per_s": 2.2, "lifetime_ps": 20, "percent_of_heat": 4.8}, {"branch": 3, "at": "q = (0, 0, 1/5)", "equivalent_wavevectors": 2, "frequency_cm-1": 33, "speed_km_per_s": 4.6, "lifetime_ps": 13, "percent_of_heat": 4.0}, {"branch": 1, "at": "q = (1/3, 1/3, 0)", "equivalent_wavevectors": 4, "frequency_cm-1": 21, "speed_km_per_s": 1.9, "lifetime_ps": 37, "percent_of_heat": 3.7}, {"branch": 1, "at": "q = (1/3, 1/3, 1/5)", "equivalent_wavevectors": 8, "frequency_cm-1": 27, "speed_km_per_s": 2.0, "lifetime_ps": 19, "percent_of_heat": 3.5}, {"branch": 2, "at": "q = (1/3, 0, 1/5)", "equivalent_wavevectors": 8, "frequency_cm-1": 25, "speed_km_per_s": 2.5, "lifetime_ps": 11, "percent_of_heat": 3.2}, {"branch": 4, "at": "q = (1/3, 0, 1/5)", "equivalent_wavevectors": 8, "frequency_cm-1": 43, "speed_km_per_s": 3.7, "lifetime_ps": 4.0, "percent_of_heat": 2.7}], "heat_capacity_weighted_anharmonic_linewidth_percent_of_frequency": 3.0, "cubic_forces_at_classical_thermal_displacements_percent_of_harmonic": 20, "four_phonon_percent_of_heat_carrying_phonons_scattering": 12, "tunnelling_percent_of_conductivity": 24}, "ground_state": {"method": "r²SCAN+rVV10", "program": "dft", "energy_above_hull_meV_per_atom": 0, "magnetic_order": "none"}, "notes_on_the_results": {"notes": ["The conductivity would be 11% higher without four-phonon scattering, and 1% lower in the relaxation-time approximation.", "Our own correction for the longest sound waves, which phono3py's mesh samples poorly, gives 15% of the conductivity.", "The grains' walls are taken to scatter every phonon. The conductivity in grains includes 0.27 W/(m K) of tunnelling, which was calculated again with the walls' scattering added to the modes' widths. The values by axis within one grain include tunnelling.", "Tunnelling isn't calculated again for the mean values without four-phonon scattering and with one isotope of each element, but is held at 0.27 W/(m K).", "By the fitted force constants, the lowest optical mode at Γ is 32 cm⁻¹, moving the atoms mostly perpendicular to c, with 44% of its kinetic energy on S (23% on S5 and 19% on S3), 38% on Zn (20% on Zn1 and 18% on Zn2) and 18% on Ba (18% on Ba2); and the lowest mode of the waves that double the cell, at q = (1/2, 1/2, 0), is 28 cm⁻¹, moving the atoms mostly perpendicular to c, with 54% of its kinetic energy on Ba (40% on Ba2 and 14% on Ba1), 26% on S and 14% on Zn. Under 40 cm⁻¹ the fit can be off by tens of cm⁻¹, and can hide a weak instability. A mode can be low because its atoms are heavy, so these shares needn't show which atom is held most loosely.", "A separate calculation of its harmonic spectrum, by frozen waves, found no imaginary mode at its own wavevectors."]}, "run_times": {"this_property": ["Drawing of randomly displaced supercells: 3 s on 4 vCPUs (AMD EPYC).", "r²SCAN+rVV10 single point, 30 runs: from 29 s (216 atoms, 1 k-point) to 4.7 min (270 atoms, 2×2×2 k-mesh) on 16 vCPUs (AMD EPYC), summing to 32 min.", "r²SCAN DFPT permittivity and Born charges with their ground state (54 atoms, 3×3×3 k-mesh, further k-points of its own for the field's response): 2.0 min on 16 vCPUs (AMD EPYC).", "phono3py and FourPhonon, phonon Boltzmann transport with three-phonon scattering and randomly sampled four-phonon processes, after a fit of force constants to given forces (54 atoms, 90 three-phonon q-points): 11 min on 16 vCPUs (AMD EPYC).", "Together these used 12 vCPU-hours."]}}